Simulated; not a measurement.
{"material": "amorphous SiO₂/largely crystalline HfO₂ with an oxide layer of 50% In and 50% Li, at 3.6×10¹⁴ cations/cm²", "family": "thinner and thicker dipole layers between amorphous silica and largely crystalline hafnia", "design": {"dopant": "Li", "codopant": "In", "share": 50, "cations": 4}, "added_cations_1e14_per_cm2": {"In": 1.81, "Li": 1.81}, "method": "Learned potentials made this structure. NEP89 quenched the two films, and PET-MAD relaxed them, and then, with every mass set to 25 u, melted the middle of the stack at 5000 K, held it at 3200 K for 4.5 ps, cooled it to 1400 K in 9 ps and then to 100 K, and relaxed it. r²SCAN at 500 eV (PAW, Γ point, dipole correction) then relaxed it for up to 12 steps, towards 0.12 eV/Å. Atoms tagged 0 stayed where the potentials put them, and those tagged 2 moved as one body. The undoped stacks' and crystalline oxides' values were calculated beforehand in the DFT code, with the same PAW files. A threshold shift is the vacuum step of a blank, which is the same stack with a layer of HfO₂, less this stack's. The blank's layer has as many cations as this one. What HSE06 adds to the blank is taken from a blank with eight. No cell was tested for whether bonds still join the silica to the hafnia.", "check_against_measurements": "At this dose the method failed its check. With La, Al and Y, mean shifts from the blank were 0.165 V off, where predicting no shift gives 0.166, though the three came out in the measured order. From the stack with no layer, which wasn't the check's zero, they were 0.05 V off. The measured values were interpolated or scaled from other doses, and the other elements and quantities are unchecked at this one. No measured shift was compared for In. No measured shift was compared for Li.", "limits": "There is no silicon channel, gate metal or fixed charge, and the layer was put at the interface by hand. The potentials have no explicit long-range electrostatics. PET-MAD's energies favour large dipoles more than r²SCAN's do, so it probably exaggerates differences between layers. The slab's free faces can set its gap. The melt's height is fixed by an assumed volume for each oxide, which the added thickness mostly repeats.", "note": "This is one small glass. Its step scatters from glass to glass by 0.6 to 1.2 V, depending on the layer, so only the mean of many is a prediction. A state's shares are as the DFT code divides it among the atoms, and another division would give other shares.", "zero_of_the_shifts": "The blank only adds HfO₂ to HfO₂, which should shift nothing, yet its vacuum step lies 0.21 ± 0.05 V from that of the stack with no layer, for an unknown cause. So the zero of these shifts is unsure by about that much, and those from the blank were mostly more negative than the measured ones.", "threshold_shift_of_all_cells_V": {"mean": -0.477, "standard_error": 0.083, "cells": 128, "mean_from_the_stack_with_no_layer": -0.264}, "r2SCAN": {"vacuum_step_hafnia_less_silica_eV": -1.629, "slab_gap_eV": 3.433, "highest_filled_state_shares": {"O": 0.95, "Si": 0.04, "Hf": 0.0, "In": 0.0, "Li": 0.0}, "lowest_empty_state_shares": {"O": 0.49, "Si": 0.04, "Hf": 0.05, "In": 0.42, "Li": 0.01}, "threshold_shift_V": 0.253, "largest_force_left_eV_per_angstrom": 0.104, "dopants": {"In": {"effective_coordination_number": 4.29, "oxygen_bond_angstrom": 2.117, "share_of_its_oxygens_on_Si": 0.62, "share_of_its_oxygens_on_Hf": 0.62}, "Li": {"effective_coordination_number": 3.5, "oxygen_bond_angstrom": 1.97, "share_of_its_oxygens_on_Si": 0.29, "share_of_its_oxygens_on_Hf": 0.71}}, "Si_O_Si_bridges": 43, "oxygens_on_one_Si": 10, "O_O_bonds": 0}, "structure_from_the_learned_potentials": {"cell_angstrom": [10.5, 10.5, 27.0], "elements": "O O O O Si O O Si O O O Si O O Si O O Si O O O O O O O O O O Si O Si O Si O O Si O Si O O O O Si O Si O O Si O O Si Si Si O O Si O O O O O Si Si O Si Si O Si Si Si O O O O O O O O O O Hf Hf Hf Hf Hf O Hf O O Hf Hf O O O O O O O O Hf O O O Hf Hf O Hf O O Hf Hf O Hf O O Hf O O O O O O Hf O O Hf Hf Hf O O Hf Hf Hf O Hf O O O O O O O O O O In O O Li In Li O", "tags": "01000010101100001000110010110110011101110110101010101000111111100011011021212121222121112212122222112212122111122221211112211211211122221111122111111111", "positions_angstrom": [[1.927, 1.31, 7.466], [5.651, 9.72, 14.002], [3.949, 4.829, 5.695], [0.362, 1.265, 5.345], [1.901, 1.433, 5.833], [4.692, 8.739, 5.211], [7.646, 5.284, 12.586], [2.369, 4.428, 5.825], [0.423, 1.367, 12.638], [0.579, 6.617, 7.269], [8.666, 7.703, 12.66], [6.377, 4.883, 11.708], [9.398, 4.539, 7.046], [5.057, 4.369, 7.896], [8.849, 8.543, 5.891], [2.846, 0.21, 5.319], [6.084, 1.776, 14.861], [0.757, 1.27, 8.583], [10.086, 7.746, 5.17], [2.122, 8.178, 5.69], [0.69, 3.356, 16.193], [10.025, 5.842, 11.67], [7.41, 8.107, 5.258], [7.438, 3.297, 8.271], [5.212, 2.754, 9.901], [5.612, 6.641, 6.505], [0.69, 8.372, 12.412], [8.43, 1.631, 13.506], [5.364, 5.053, 6.465], [1.331, 3.835, 11.59], [5.773, 2.114, 11.301], [6.166, 9.104, 7.329], [8.04, 3.655, 6.794], [1.114, 1.828, 10.011], [0.202, 5.012, 9.36], [9.462, 9.079, 8.859], [9.86, 1.13, 7.778], [7.635, 2.135, 14.824], [7.126, 1.346, 10.833], [9.619, 3.198, 11.014], [2.357, 2.89, 5.272], [9.233, 10.104, 11.876], [8.963, 6.131, 12.867], [6.804, 4.389, 5.984], [0.518, 2.405, 11.42], [1.598, 4.3, 7.281], [4.666, 7.956, 9.396], [5.981, 8.136, 6.021], [8.109, 9.924, 9.279], [1.528, 5.65, 5.07], [6.879, 10.372, 10.191], [9.491, 1.085, 6.191], [6.082, 3.808, 9.023], [8.904, 10.156, 5.739], [3.611, 9.394, 7.517], [0.962, 7.053, 5.752], [4.861, 1.058, 12.107], [9.632, 8.096, 10.162], [5.047, 5.767, 12.018], [0.369, 9.976, 8.916], [6.624, 4.917, 10.107], [5.196, 9.994, 12.488], [9.572, 0.529, 13.167], [8.875, 8.168, 7.465], [4.966, 9.235, 8.408], [0.256, 5.11, 7.784], [6.029, 3.393, 12.262], [0.022, 4.58, 10.879], [3.306, 9.262, 5.917], [9.735, 8.548, 11.732], [5.505, 10.484, 9.29], [8.444, 2.309, 5.971], [2.552, 6.725, 21.868], [2.619, 0.438, 18.341], [2.548, 1.476, 21.871], [2.83, 6.577, 13.031], [6.05, 9.165, 21.926], [9.469, 0.495, 18.239], [4.297, 1.515, 19.916], [9.794, 10.119, 14.459], [9.551, 5.354, 20.396], [4.3, 2.768, 21.5], [0.802, 8.017, 21.498], [9.524, 4.689, 16.299], [7.799, 8.018, 21.498], [0.85, 0.41, 16.454], [0.772, 6.971, 17.862], [8.229, 6.22, 16.341], [7.8, 1.518, 19.916], [0.801, 2.767, 21.499], [0.699, 1.915, 17.754], [2.551, 9.166, 21.93], [7.991, 1.06, 16.126], [0.802, 4.239, 20.11], [0.796, 1.516, 19.914], [2.551, 3.916, 21.928], [9.549, 6.722, 21.868], [7.798, 6.767, 19.913], [3.327, 3.918, 14.756], [2.626, 9.782, 16.527], [6.049, 6.724, 21.868], [9.551, 3.913, 21.921], [2.376, 8.27, 17.853], [2.553, 0.104, 20.401], [9.414, 9.942, 16.425], [6.05, 1.475, 21.871], [6.05, 5.354, 20.397], [8.147, 3.551, 15.35], [9.8, 5.577, 18.258], [6.606, 7.199, 16.055], [4.332, 1.801, 17.886], [7.8, 9.49, 20.11], [6.05, 0.104, 20.4], [9.551, 9.162, 21.922], [6.051, 3.916, 21.925], [7.636, 2.042, 17.956], [4.298, 6.765, 19.911], [1.973, 8.767, 14.982], [4.765, 8.659, 16.589], [5.936, 3.048, 17.866], [2.545, 5.63, 18.259], [4.3, 4.238, 20.111], [4.3, 8.016, 21.498], [5.922, 6.328, 14.494], [3.805, 9.203, 12.216], [7.801, 2.768, 21.499], [4.178, 5.543, 14.055], [5.948, 10.417, 15.823], [4.3, 9.488, 20.112], [0.915, 5.941, 16.102], [2.396, 4.434, 16.407], [4.062, 7.067, 17.75], [9.552, 0.104, 20.398], [0.804, 9.49, 20.112], [2.551, 5.353, 20.398], [7.8, 4.24, 20.109], [6.071, 0.458, 18.102], [9.352, 3.057, 17.789], [3.663, 6.131, 15.986], [7.501, 9.032, 16.132], [2.651, 2.942, 17.758], [9.551, 1.472, 21.871], [0.799, 6.765, 19.914], [9.944, 8.292, 17.349], [5.958, 6.468, 17.829], [1.078, 7.116, 14.099], [9.821, 5.812, 14.199], [4.055, 0.709, 16.184], [8.367, 6.872, 18.127], [4.062, 7.434, 11.262], [2.119, 9.448, 13.09], [6.368, 9.44, 11.461]]}, "structure_after_r2SCAN": {"cell_angstrom": [10.5, 10.5, 27.0], "elements": "O O O O Si O O Si O O O Si O O Si O O Si O O O O O O O O O O Si O Si O Si O O Si O Si O O O O Si O Si O O Si O O Si Si Si O O Si O O O O O Si Si O Si Si O Si Si Si O O O O O O O O O O Hf Hf Hf Hf Hf O Hf O O Hf Hf O O O O O O O O Hf O O O Hf Hf O Hf O O Hf Hf O Hf O O Hf O O O O O O Hf O O Hf Hf Hf O O Hf Hf Hf O Hf O O O O O O O O O O In O O Li In Li O", "tags": "01000010101100001000110010110110011101110110101010101000111111100011011021212121222121112212122222112212122111122221211112211211211122221111122111111111", "positions_angstrom": [[1.927, 1.31, 7.466], [6.01, 10.056, 14.031], [3.949, 4.829, 5.695], [0.362, 1.265, 5.345], [1.901, 1.433, 5.833], [4.692, 8.739, 5.211], [7.934, 5.589, 12.388], [2.369, 4.428, 5.825], [0.758, 1.541, 12.616], [0.579, 6.617, 7.269], [8.966, 7.981, 12.686], [6.611, 5.114, 11.619], [9.398, 4.539, 7.046], [5.057, 4.369, 7.896], [8.849, 8.543, 5.891], [2.846, 0.21, 5.319], [6.407, 2.273, 14.677], [0.757, 1.27, 8.583], [10.086, 7.746, 5.17], [2.122, 8.178, 5.69], [0.991, 4.043, 16.119], [10.394, 6.072, 11.7], [7.41, 8.107, 5.258], [7.438, 3.297, 8.271], [5.268, 2.912, 9.976], [5.612, 6.641, 6.505], [0.945, 8.749, 12.284], [8.796, 2.035, 13.449], [5.364, 5.053, 6.465], [1.621, 3.984, 11.434], [5.981, 2.303, 11.31], [6.166, 9.104, 7.329], [8.04, 3.655, 6.794], [1.134, 1.907, 9.965], [0.198, 5.095, 9.356], [9.485, 9.134, 8.828], [9.86, 1.13, 7.778], [7.953, 2.666, 14.688], [7.239, 1.478, 10.697], [9.834, 3.402, 11.179], [2.357, 2.89, 5.272], [9.43, 10.404, 11.836], [9.243, 6.398, 12.817], [6.804, 4.389, 5.984], [0.752, 2.582, 11.388], [1.598, 4.3, 7.281], [4.682, 7.992, 9.421], [5.981, 8.136, 6.021], [8.144, 9.998, 9.204], [1.528, 5.65, 5.07], [6.926, 10.491, 10.11], [9.491, 1.085, 6.191], [6.122, 3.903, 9.021], [8.904, 10.156, 5.739], [3.611, 9.394, 7.517], [0.962, 7.053, 5.752], [5.099, 1.272, 12.17], [9.691, 8.241, 10.186], [5.292, 5.982, 12.023], [0.416, 10.018, 8.911], [6.708, 5.088, 9.997], [5.446, 10.204, 12.533], [9.824, 0.822, 13.121], [8.875, 8.168, 7.465], [4.966, 9.235, 8.408], [0.256, 5.11, 7.784], [6.398, 3.6, 12.186], [0.24, 4.758, 10.908], [3.306, 9.262, 5.917], [9.936, 8.846, 11.688], [5.519, 10.517, 9.261], [8.444, 2.309, 5.971], [2.829, 7.537, 21.749], [2.844, 1.188, 18.196], [2.825, 2.288, 21.752], [3.048, 6.86, 13.025], [6.326, 9.977, 21.808], [9.764, 1.233, 18.148], [4.574, 2.327, 19.798], [10.005, 10.421, 14.422], [9.827, 6.166, 20.278], [4.577, 3.581, 21.382], [1.078, 8.829, 21.38], [9.773, 5.337, 16.174], [8.076, 8.83, 21.38], [1.077, 1.094, 16.31], [1.038, 7.674, 17.755], [8.503, 6.886, 16.225], [8.076, 2.33, 19.797], [1.077, 3.579, 21.381], [0.978, 2.598, 17.644], [2.827, 9.978, 21.812], [8.287, 1.674, 16.045], [1.078, 5.051, 19.992], [1.073, 2.329, 19.796], [2.827, 4.729, 21.81], [9.825, 7.534, 21.75], [8.074, 7.58, 19.795], [3.801, 4.408, 14.943], [2.85, 10.487, 16.378], [6.325, 7.536, 21.75], [9.827, 4.725, 21.803], [2.623, 8.996, 17.706], [2.829, 0.916, 20.283], [9.66, 10.571, 16.395], [6.326, 2.288, 21.752], [6.326, 6.166, 20.279], [8.426, 4.098, 15.218], [10.08, 6.296, 18.144], [6.871, 7.835, 15.941], [4.602, 2.523, 17.738], [8.076, 10.303, 19.992], [6.327, 0.916, 20.282], [9.827, 9.974, 21.803], [6.327, 4.728, 21.807], [7.907, 2.763, 17.809], [4.574, 7.578, 19.793], [2.226, 9.408, 14.853], [5.029, 9.33, 16.513], [6.204, 3.753, 17.667], [2.802, 6.374, 18.158], [4.576, 5.051, 19.992], [4.576, 8.828, 21.38], [6.261, 6.838, 14.406], [4.046, 9.424, 12.317], [8.077, 3.581, 21.38], [4.54, 5.999, 14.074], [6.221, 11.022, 15.765], [4.577, 10.301, 19.993], [1.177, 6.646, 15.987], [2.672, 5.124, 16.384], [4.328, 7.788, 17.633], [9.828, 0.916, 20.28], [1.08, 10.302, 19.993], [2.827, 6.166, 20.28], [8.076, 5.052, 19.991], [6.333, 1.19, 18.004], [9.616, 3.767, 17.681], [3.915, 6.816, 15.874], [7.76, 9.667, 16.196], [2.926, 3.68, 17.746], [9.827, 2.284, 21.753], [1.076, 7.577, 19.795], [10.159, 8.984, 17.398], [6.199, 7.105, 17.706], [1.364, 7.658, 14.05], [10.08, 6.122, 14.167], [4.336, 1.363, 16.076], [8.692, 7.677, 17.99], [4.135, 7.642, 11.318], [2.309, 10.024, 12.939], [6.541, 9.609, 11.452]]}, "run_times": ["melt and quench of 2 cells with the learned potential PET-MAD, 64 runs (152 atoms): 3,425 to 6,943 s each on 4 vCPUs (AMD EPYC, Intel Xeon).", "r²SCAN relaxation, 128 runs (152 atoms): 103 to 882 s each on 16 vCPUs (AMD EPYC, Intel Xeon).", "HSE06 single point, 4 runs (152 atoms): 341 to 690 s each on 16 vCPUs (AMD EPYC, Intel Xeon)."]}